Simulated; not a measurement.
{"material": "Im-3m Cr(110) on Pca2₁ HfO₂(110)", "family": "metals on semiconductors and insulators", "design": {"substrate": "HfO2 Pca2_1", "film": "Cr", "fit": 1}, "method": "One abrupt interface between two stoichiometric slabs in vacuum, at 0 K, with the film strained to the substrate. Indices are on the axes of each space group's standard setting. Each crystal was relaxed beforehand in r²SCAN+rVV10 in VASP. The learned potential PET-MAD ranked its faces and endings, and with D3 chose the arrangement, and but for magnetic metals and some other magnets set the film's thinning and inner displacements and each slab's far face, which DFT holds as they are. r²SCAN+rVV10 in our DFT code (PAW, 480 eV, dipole correction) relaxed up to 6 Å on each side of the interface, and the same atoms of each slab alone, for up to three pairs of endings. The values are those of the pair with the highest work of separation less the cost of its two cuts, which is the potential's less what the bare slabs gain in DFT. Band edges are those of the unstrained bulk crystals in HSE06, plus any spin–orbit shift from r²SCAN in VASP, lined up by the atoms' potentials in each slab's middle, and followed to the interface along any field there.", "check_against_measurements": {"summary": "The barriers were compared with published measurements on 249 pairs, whatever face was measured and with a pair's two barriers related by its measured gap, and were 0.45 eV off for electrons and 0.53 for holes (root mean square), with the largest misses on wide gaps. Their differences between two substrates under one metal beat predicting none, though for electrons only narrowly without the gaps of over 5 eV, but those between two metals on one substrate didn't: they were 0.44 eV off against 0.38, though 70% of those measured at 0.2 eV or more had the right sign. The works were compared with those of 62 pairs, mostly from liquid drops on ceramics or glass and then raised by 28% (the median by which the solid metals' calculated surface energies exceed their liquids' measured surface tensions), and were 0.76 J/m² too high on average, most of all on nitrides, SiC and diamond, and their differences were worse than predicting none (1.04 against 0.54 J/m²). The dipole is unchecked. Where two metals' barriers were calculated to differ by 0.65 eV or more, the measured difference was typically a third of that, so a ranking of metals is the calculation's, and may not hold in real contacts. The 25 electron barriers that were calculated at 0.6 eV or less, with 1.5 eV or more for holes, were 0.5 eV too low on average. About a fifth of the library was added after this comparison: most of its magnets, ordered alloys and semimetals, every crystal of over 24 atoms, and those with Pr, Nd or a noble gas. Eleven electron barriers with those metals, seven of them Cr's, were then 0.77 eV off, or 0.43 without Cr on BN, which was 2.2 eV too low. Three more were stopped unfinished.", "properties": {"electron barrier": {"bar": "missed, with an error in a change of substrate of 0.63 eV, against a bar of 0.40 and 1.31 for predicting no change", "least_change_taken_as_resolved": "0.65 eV"}, "hole barrier": {"bar": "missed, with an error in a change of substrate of 0.80 eV, against a bar of 0.40 and 1.71 for predicting no change", "least_change_taken_as_resolved": "0.8 eV"}}, "failed": {"a barrier's change between two metals on one substrate": "an error of 0.44 eV, against a bar of 0.40 and 0.38 for predicting no change", "work of separation": "an error in a change of 1.04 J/m², against a bar of 0.45 and 0.54 for predicting no change"}}, "known_limit": "Against measurements of liquid metals on crystals with a gap, this method's works of separation did worse than predicting no change. They are those of ideal, clean faces, and can be many times the measured ones, above all on diamond, SiC and nitrides.", "warnings": ["r²SCAN makes chromium's moments several times too large, and its real order is a spin-density wave, so these values needn't be real chromium's.", "Chromium's calculated lattice constant is 2.3% over the measured one, so the strains aren't real chromium's.", "Nothing tests how far the two crystals would react in time, or whether this interface could be grown. Other faces, endings or oxygen contents can give very different values."], "caution": "Some of these results are doubtful; see the notes after them.", "substrate": {"formula": "HfO2", "space_group": "Pca2_1", "lattice_lengths_A": [5.223, 5.015, 5.037], "face": "(110)", "cells_in_the_ending": 1, "outer_planes_before_relaxing": "HfO₃, Hf at 0.4 Å, O at 0.9 Å, O at 1.3 Å", "on_the_relaxed_bare_face": "each element's outermost atom lies at a depth of 0.0 Å for O and 0.4 Å for Hf", "hse06_gap_eV": 6.04, "r2scan_rvv10_gap_without_spin_orbit_coupling_eV": 4.95, "spin_orbit_coupling_included": true, "bare_ionisation_energy_eV": 7.11, "bare_electron_affinity_eV": 1.07}, "film": {"formula": "Cr", "space_group": "Im-3m", "lattice_lengths_A": [2.951, 2.951, 2.951], "face": "(110)", "cells_in_the_ending": 1, "outer_planes_before_relaxing": "Cr₂, Cr₂ at 2.1 Å", "space_group_note": "The group is that without the spins. The cell was relaxed in a magnetic order of lower symmetry.", "note": "The lattice lengths are the unstrained crystal's, and the bare levels the strained film's.", "bare_work_function_eV": 4.84}, "fit": "3 cells of Cr(110) on 1 of HfO₂(110), with [1-11] along [001], in 36.5 Å² and 96 atoms; the film is strained by +0.2% and −1.4% in the plane and +0.7% along its normal", "values": {"electron_barrier_eV": 1.59, "hole_barrier_eV": 4.45, "work_of_separation_J_per_m2": 2.4, "shortest_distance_across_A": 2.02, "interface_dipole_eV": 2.17}, "standard_errors": {"work_of_separation_J_per_m2": 0.02, "electron_barrier_eV": 0.17, "hole_barrier_eV": 0.17, "interface_dipole_eV": 0.14}, "definitions": {"electron_barrier_eV": "The substrate's conduction edge less the Fermi level.", "hole_barrier_eV": "The Fermi level less the substrate's valence edge.", "work_of_separation_J_per_m2": "The energy to part the interface into two relaxed slabs, with the film still strained.", "shortest_distance_across_A": "The shortest distance between an atom of the substrate and one of the film.", "interface_dipole_eV": "How far joining raises the film's levels against the substrate's, from where a common vacuum level puts them.", "standard_errors": "Rough allowances for tied endings, a field in a slab, charge in r²SCAN's bands or a semimetal's gap on the k-mesh. They aren't statistical, and leave out the method's own error."}, "search": ["the learned potential PET-MAD, with D3's dispersion, relaxed 32 placings of 2 pairs of endings, and has a work of separation of 2.67 J/m² for this one", "HfO₂ ends, before relaxing and in one cell of its face, in HfO₃, Hf at 0.4 Å, O at 0.9 Å, O at 1.3 Å", "Cr ends, before relaxing and in one cell of its face, in Cr₂, Cr₂ at 2.1 Å", "the potential has no spin, and was given V in place of Cr", "in the search, magnetic Cr kept its bulk's structure throughout"], "other_endings": ["in the same DFT with HfO₂ ending in O, Hf₂O at 0.6 Å, O₂ at 0.9 Å, HfO₃ at 2.4 Å, which ranks 0.16 J/m² behind: electron barrier 1.25 eV, hole barrier 4.79 eV, dipole +2.45 eV and work of separation 2.36 J/m², with a bare ionisation energy of 7.17 eV for HfO₂ and Cr–O nearest across (its joined cell's furthest atom, of Hf, moved 0.38 Å)", "another pair of endings ties with the first, in this ranking or in the potential's alone, so its values could have come first"], "bonding": "shortest distance across 2.02 Å (Cr–O, the film's atom first); contacts within 1.17 times their covalent radii and 0.7 Å of both atoms' shortest: Cr–O 13.7 per nm² at 2.02–2.28 Å, Cr–Hf 5.5 per nm² at 2.68–2.75 Å", "magnetism": ["bulk Cr is antiferromagnetic, with 2.7 µB on Cr, which came lowest from 3 collinear starts in VASP's r²SCAN before it was relaxed, by 293 meV for each magnetic atom; longer and non-collinear orders weren't tried, and the real crystal's may differ", "in our DFT code's spheres, which differ from VASP's, its magnetic atoms nearest the interface have 2.2 to 2.7 µB on Cr, against 3.0 µB on Cr at the bare face; inside the slab they have 2.4 to 2.5 µB on Cr", "Cr's cells are counted as magnetic ones, and its slab's moments needn't cancel", "with spins started as in the bulk, the joined cell has 0.9 µB, and its parts 0.0"], "moments_of_the_structures_atoms_bohr_magnetons": [0.0, 0.0, 0.0, 0.0, 0.0, 0.0, -0.0, -0.0, 0.0, 0.0, -0.0, -0.0, 0.0, 0.0, 0.0, -0.0, 0.0, -0.0, 0.0, -0.0, 0.0, -0.0, -0.0, 0.0, 0.0, 0.0, -0.0, -0.0, -0.0, -0.0, -0.0, -0.0, -0.0, 0.0, 0.0, -0.0, -0.0, -0.0, 0.0, -0.0, 0.0, 0.0, -0.0, 0.0, -0.0, -0.0, -0.0, 0.0, 0.0, 0.0, -0.0, 0.0, 0.0, -0.01, 0.02, -0.0, 0.03, -0.02, 0.05, 0.01, 2.96, -2.96, 2.49, -2.49, 2.45, -2.45, 2.44, -2.42, 2.53, -2.35, 2.74, -2.7, 2.96, -2.96, 2.49, -2.49, 2.45, -2.45, 2.43, -2.43, 2.39, -2.48, 2.35, -2.23, 2.96, -2.96, 2.49, -2.49, 2.46, -2.45, 2.45, -2.44, 2.37, -2.32, 2.62, -2.29], "structure": {"cell_A": [[5.037, 0.0, 0.0], [0.0, 7.24, 0.0], [0.0, 0.0, 43.2]], "symbols": "O O O Hf Hf O O Hf Hf O O O O O O Hf Hf O O Hf Hf O O O O O O Hf Hf O O Hf Hf O O O O O O Hf Hf O O Hf Hf O O O O O O Hf Hf O O Hf Hf O O O Cr Cr Cr Cr Cr Cr Cr Cr Cr Cr Cr Cr Cr Cr Cr Cr Cr Cr Cr Cr Cr Cr Cr Cr Cr Cr Cr Cr Cr Cr Cr Cr Cr Cr Cr Cr", "substrate_atoms": 60, "positions_from_the_learned_potential_A": [[1.21, 3.31, 6.94], [3.4, 0.47, 6.97], [3.82, 3.24, 7.12], [0.03, 4.9, 7.39], [4.98, 1.58, 7.42], [0.85, 6.81, 7.47], [3.27, 5.32, 8.28], [2.53, 3.36, 8.7], [2.54, 7.16, 8.72], [1.27, 1.67, 9.04], [0.75, 4.51, 9.15], [3.82, 1.63, 9.15], [1.26, 6.79, 10.52], [3.22, 3.94, 10.57], [3.78, 6.7, 10.66], [0.02, 1.24, 10.83], [5.02, 5.04, 10.98], [0.7, 3.07, 11.43], [3.21, 1.58, 11.87], [2.52, 6.87, 12.38], [2.52, 3.38, 12.51], [1.26, 5.2, 12.65], [0.69, 0.69, 12.73], [3.78, 5.09, 12.76], [1.26, 3.04, 14.17], [3.21, 0.19, 14.2], [3.78, 2.92, 14.28], [0.0, 4.74, 14.42], [0.0, 1.25, 14.55], [0.69, 6.54, 15.06], [3.21, 5.05, 15.49], [2.52, 3.11, 16.0], [2.52, 6.85, 16.12], [1.26, 1.43, 16.27], [0.69, 4.16, 16.34], [3.78, 1.32, 16.38], [1.26, 6.51, 17.78], [3.21, 3.67, 17.82], [3.78, 6.39, 17.89], [0.0, 0.98, 18.04], [0.0, 4.72, 18.17], [0.69, 2.78, 18.72], [3.25, 1.29, 19.13], [2.53, 6.59, 19.58], [2.5, 3.06, 19.72], [1.24, 4.93, 19.88], [0.82, 0.48, 20.03], [3.75, 4.77, 20.01], [1.28, 2.91, 21.59], [3.4, 7.05, 21.4], [3.84, 2.59, 21.48], [4.98, 4.5, 21.59], [0.07, 0.95, 21.86], [0.78, 6.15, 22.35], [3.38, 4.71, 22.93], [2.65, 2.71, 23.23], [2.58, 6.61, 23.25], [1.35, 1.08, 23.48], [0.99, 3.84, 24.43], [3.86, 1.02, 23.67], [4.59, 6.57, 36.26], [3.75, 4.16, 36.26], [2.91, 5.36, 34.16], [0.4, 5.36, 34.16], [4.59, 6.57, 32.06], [3.75, 4.16, 32.06], [2.91, 5.36, 29.95], [0.4, 5.36, 29.95], [4.59, 6.57, 27.85], [3.75, 4.16, 27.85], [2.91, 5.36, 25.75], [0.4, 5.36, 25.75], [1.23, 4.16, 36.26], [0.4, 1.74, 36.26], [4.59, 2.95, 34.16], [2.07, 2.95, 34.16], [1.23, 4.16, 32.06], [0.4, 1.74, 32.06], [4.59, 2.95, 29.95], [2.07, 2.95, 29.95], [1.23, 4.16, 27.85], [0.4, 1.74, 27.85], [4.59, 2.95, 25.75], [2.07, 2.95, 25.75], [2.91, 1.74, 36.26], [2.07, 6.57, 36.26], [1.23, 0.54, 34.16], [3.75, 0.54, 34.16], [2.91, 1.74, 32.06], [2.07, 6.57, 32.06], [1.23, 0.54, 29.95], [3.75, 0.54, 29.95], [2.91, 1.74, 27.85], [2.07, 6.57, 27.85], [1.23, 0.54, 25.75], [3.75, 0.54, 25.75]], "relaxed_positions_A": [[1.21, 3.31, 6.94], [3.4, 0.47, 6.97], [3.82, 3.24, 7.12], [0.03, 4.9, 7.39], [4.98, 1.58, 7.42], [0.85, 6.81, 7.47], [3.27, 5.32, 8.28], [2.53, 3.36, 8.7], [2.54, 7.16, 8.72], [1.27, 1.67, 9.04], [0.75, 4.51, 9.15], [3.82, 1.63, 9.15], [1.26, 6.79, 10.52], [3.22, 3.94, 10.57], [3.78, 6.7, 10.66], [0.02, 1.24, 10.83], [5.02, 5.04, 10.98], [0.7, 3.07, 11.43], [3.21, 1.58, 11.87], [2.52, 6.87, 12.38], [2.52, 3.38, 12.51], [1.26, 5.2, 12.65], [0.69, 0.69, 12.73], [3.78, 5.09, 12.76], [1.26, 3.04, 14.17], [3.21, 0.19, 14.2], [3.78, 2.92, 14.28], [0.0, 4.74, 14.42], [0.0, 1.25, 14.55], [0.69, 6.54, 15.06], [3.21, 5.05, 15.49], [2.52, 3.11, 16.0], [2.52, 6.85, 16.12], [1.26, 1.43, 16.27], [0.69, 4.16, 16.34], [3.78, 1.32, 16.38], [1.26, 6.51, 17.78], [3.21, 3.67, 17.82], [3.78, 6.39, 17.89], [0.0, 0.98, 18.04], [0.0, 4.72, 18.17], [0.69, 2.78, 18.69], [3.21, 1.29, 19.08], [2.52, 6.59, 19.61], [2.5, 3.06, 19.76], [1.26, 4.92, 19.86], [0.77, 0.45, 19.99], [3.78, 4.77, 19.99], [1.25, 2.88, 21.55], [3.34, 7.05, 21.39], [3.79, 2.58, 21.46], [4.97, 4.49, 21.62], [0.03, 0.96, 21.85], [0.75, 6.17, 22.34], [3.3, 4.7, 22.77], [2.59, 2.76, 23.28], [2.56, 6.58, 23.31], [1.34, 1.1, 23.45], [0.91, 3.79, 24.28], [3.83, 1.04, 23.57], [4.71, 6.9, 36.2], [3.87, 4.49, 36.2], [3.03, 5.69, 34.1], [0.51, 5.69, 34.1], [4.71, 6.9, 32.0], [3.87, 4.49, 32.0], [3.04, 5.7, 29.91], [0.52, 5.7, 29.91], [4.74, 6.91, 27.8], [3.89, 4.48, 27.84], [3.07, 5.72, 25.88], [0.6, 5.61, 25.61], [1.35, 4.49, 36.2], [0.51, 2.07, 36.2], [4.71, 3.28, 34.1], [2.19, 3.28, 34.1], [1.35, 4.49, 32.0], [0.51, 2.07, 32.0], [4.71, 3.28, 29.91], [2.19, 3.28, 29.91], [1.34, 4.49, 27.86], [0.49, 2.07, 27.79], [4.63, 3.26, 25.72], [2.17, 3.38, 25.86], [3.03, 2.07, 36.2], [2.19, 6.9, 36.2], [1.35, 0.87, 34.1], [3.87, 0.87, 34.1], [3.03, 2.07, 32.0], [2.19, 6.9, 32.0], [1.35, 0.87, 29.91], [3.87, 0.86, 29.9], [3.02, 2.07, 27.8], [2.19, 6.92, 27.8], [1.33, 0.87, 25.6], [3.83, 0.85, 25.58]], "largest_force_eV_per_A": 0.067}, "notes_on_the_results": {"warnings": ["The crystals have begun to react or mix, and the values include that. These atoms have lost at least half of their shortest bonds to their own crystal, and are bonded to the other: 1 O of HfO₂ (from Hf to Cr)."]}, "run_times": ["structure search with the learned potential PET-MAD and D3 (96 atoms): 252 s on 16 vCPUs (AMD EPYC).", "r²SCAN+rVV10 potentials and edges of a bulk crystal in our DFT code (12 atoms): 10 s on 16 vCPUs (Intel Xeon).", "HSE06 band edges of a bulk crystal in our DFT code (12 atoms): 11 s on 16 vCPUs (AMD EPYC).", "r²SCAN+rVV10 relaxation of a slab in our DFT code, 5 runs (36 to 96 atoms): 52 to 2,465 s each on 16 vCPUs (AMD EPYC, Intel Xeon).", "r²SCAN+rVV10 single point of a slab in our DFT code, 2 runs (96 atoms): 1,140 to 1,293 s each on 60 vCPUs (Intel Xeon).", "r²SCAN+rVV10 single point of a slab in our DFT code, 3 runs (36 to 60 atoms): 62 to 203 s each on 16 vCPUs (AMD EPYC, Intel Xeon)."]}